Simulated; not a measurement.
{"material": "amorphous Tb₀.₉B₀.₁O₁.₅ on 4H-SiC", "family": "amorphous insulators on GaN and silicon carbide", "design": {"channel": "4H-SiC", "host": "Tb", "guest": "B", "share": 0.1, "nitrogen": 0}, "what": "one cell of amorphous Tb₀.₉B₀.₁O₁.₅", "formula": "Tb36B4O60", "method": "Quenched from the melt with the learned potential PET-MAD, which also gave the vibrations, and relaxed with its cell in r²SCAN (our DFT code). The gap with vibrations is from one snapshot, so its difference from the gap at rest is noisy. A gap is at Γ. It passes over one filled level for every 20 anions, and up to as many empty ones that are spread over fewer than ten atoms. The optical permittivity is from r²SCAN in VASP.", "check_against_measurements": {"summary": "Barriers for holes were compared with 18 photoemission values from three groups, mostly of simple oxides on GaN. A change of insulator within one group's values was 0.63 eV off, against 1.03 eV for predicting no change, but among the metal oxides alone it was hardly better than predicting no change. Barriers for electrons failed the same check (1.6 eV off, no better than no change), and oxynitrides, the interface's own dipole and the other properties are unchecked.", "properties": {"barrier for holes": {"bar": "missed, with an error in a change of 0.63 eV, where 0.5 was allowed and predicting no change gives 1.03", "least_change_taken_as_resolved": "0.65 eV"}}, "failed": {"barrier for electrons": "an error in a change of 1.63 eV, against a bar of 0.50 and 1.60 for predicting no change"}}, "known_limit": "Against 12 measured cases on GaN and SiC, ten of this method's conduction edges were within about 0.8 eV, as often high as low. MgO's was about 3 eV too low, and that of an oxide of Al and Ti 1.5 eV too high. So a change in the barrier for electrons between insulators was no better than predicting none. Where our DFT code holds a lanthanide's 4f shell in the core, it uses pslibrary's PAW files with an added f projector. That projector was set by agreement with VASP, so a repeat in VASP isn't wholly independent.", "caveats": ["The learned potential treated Tb as Y. DFT has Tb with its 4f shell in the core, so the edges leave out any 4f levels.", "By our own rule, a cell is partly crystallised if its cations' strongest Bragg peak is over half a perfect crystal's. Glassy ones have 0.15 to 0.4 of it, and some lie between.", "The hybrid's gaps of these glasses can miss those of real films by about 2 eV either way. Silica's is 9.9 eV against a measured 8.9 (Afanas'ev and Stesmans, 2000), and MgO's barriers on GaN are 2.3 eV for holes and 0.1 for electrons, against a measured 1.2 and 2.8 (Supardan and colleagues, 2019)."], "quench_ps": 14.4, "partly_crystallised": false, "density_g_cm3": 7.401, "optical_permittivity_zz": 3.629, "gap_ev": {"r2scan": 4.024, "hse06": 5.022, "dielectric_dependent_pbe0": 5.987, "dielectric_dependent_pbe0_with_vibrations": 5.771}, "cations": {"B": {"anions_around": 3.0, "median_bond_angstrom": 1.38}, "Tb": {"anions_around": 6.25, "median_bond_angstrom": 2.297}}, "largest_force_left_ev_angstrom": 0.043, "structure_from_learned_potential": {"lattice_angstrom": [[11.416, 0.0, 0.0], [0.0, 11.416, 0.0], [0.0, 0.0, 11.416]], "sites_fractional": [["O", 0.8646, 0.8388, 0.1666], ["Tb", 0.6083, 0.0809, 0.3837], ["Tb", 0.4458, 0.9738, 0.0071], ["O", 0.7884, 0.3594, 0.0118], ["Tb", 0.5254, 0.0044, 0.757], ["O", 0.9642, 0.94, 0.4076], ["Tb", 0.512, 0.2884, 0.5855], ["Tb", 0.2918, 0.2981, 0.3953], ["O", 0.8086, 0.4122, 0.4861], ["Tb", 0.5373, 0.7592, 0.5437], ["Tb", 0.8161, 0.7039, 0.2878], ["O", 0.3755, 0.6678, 0.5909], ["O", 0.7207, 0.093, 0.7623], ["O", 0.3383, 0.4045, 0.5616], ["O", 0.6708, 0.8906, 0.3992], ["Tb", 0.9299, 0.7284, 0.0128], ["O", 0.1538, 0.433, 0.3855], ["O", 0.1319, 0.6368, 0.5682], ["Tb", 0.7082, 0.52, 0.0868], ["O", 0.6963, 0.6617, 0.4636], ["O", 0.728, 0.1479, 0.2424], ["Tb", 0.3763, 0.4034, 0.1283], ["O", 0.8618, 0.023, 0.6232], ["O", 0.7333, 0.3665, 0.7606], ["O", 0.1086, 0.817, 0.7881], ["O", 0.9947, 0.2478, 0.5575], ["O", 0.0172, 0.1553, 0.2206], ["O", 0.6689, 0.1791, 0.5376], ["O", 0.5908, 0.6537, 0.7088], ["Tb", 0.0086, 0.6702, 0.7153], ["Tb", 0.1854, 0.4984, 0.9207], ["Tb", 0.2372, 0.7466, 0.1586], ["O", 0.7687, 0.6198, 0.9383], ["O", 0.2631, 0.0477, 0.0603], ["O", 0.0907, 0.3518, 0.8166], ["O", 0.0086, 0.0556, 0.0148], ["Tb", 0.875, 0.2711, 0.1702], ["O", 0.5702, 0.4692, 0.5491], ["Tb", 0.6198, 0.2934, 0.9111], ["Tb", 0.2917, 0.5707, 0.4481], ["O", 0.9291, 0.3925, 0.324], ["O", 0.0326, 0.3675, 0.0826], ["O", 0.2351, 0.549, 0.1026], ["Tb", 0.5743, 0.5321, 0.3653], ["B", 0.6744, 0.097, 0.1459], ["O", 0.7291, 0.4243, 0.2856], ["Tb", 0.8494, 0.0482, 0.9165], ["Tb", 0.2816, 0.7885, 0.7147], ["Tb", 0.051, 0.0694, 0.5108], ["O", 0.8308, 0.7239, 0.6742], ["Tb", 0.1444, 0.2092, 0.074], ["Tb", 0.014, 0.4313, 0.5171], ["O", 0.3942, 0.8507, 0.1453], ["Tb", 0.3016, 0.0379, 0.2522], ["O", 0.3329, 0.9319, 0.8492], ["O", 0.2985, 0.607, 0.8166], ["Tb", 0.9018, 0.4243, 0.8657], ["Tb", 0.003, 0.964, 0.2], ["O", 0.1429, 0.1489, 0.8304], ["O", 0.0982, 0.8196, 0.055], ["O", 0.2787, 0.3326, 0.9758], ["O", 0.4366, 0.8937, 0.6309], ["Tb", 0.8202, 0.8449, 0.5187], ["Tb", 0.436, 0.5282, 0.7068], ["O", 0.1728, 0.9, 0.2754], ["O", 0.4076, 0.1383, 0.669], ["B", 0.0589, 0.2355, 0.8168], ["O", 0.0154, 0.5854, 0.8955], ["Tb", 0.704, 0.7646, 0.8261], ["Tb", 0.1028, 0.79, 0.4343], ["Tb", 0.3365, 0.223, 0.8279], ["B", 0.8172, 0.4105, 0.3662], ["Tb", 0.0706, 0.5005, 0.2202], ["Tb", 0.7379, 0.5473, 0.6212], ["O", 0.4387, 0.961, 0.37], ["O", 0.548, 0.4165, 0.0441], ["O", 0.489, 0.1405, 0.9085], ["O", 0.2119, 0.1207, 0.4199], ["Tb", 0.3448, 0.0257, 0.5272], ["O", 0.721, 0.1242, 0.0376], ["O", 0.8561, 0.8642, 0.8954], ["Tb", 0.8191, 0.2403, 0.6391], ["O", 0.4563, 0.6905, 0.3752], ["O", 0.9324, 0.7075, 0.4371], ["O", 0.289, 0.2436, 0.2071], ["O", 0.5775, 0.0263, 0.1655], ["B", 0.7563, 0.0109, 0.6794], ["O", 0.6832, 0.9164, 0.6592], ["O", 0.6408, 0.6553, 0.2115], ["O", 0.9385, 0.2123, 0.8158], ["O", 0.1813, 0.9221, 0.5644], ["Tb", 0.1491, 0.953, 0.9164], ["O", 0.4047, 0.4501, 0.3149], ["O", 0.4507, 0.1896, 0.4296], ["Tb", 0.5393, 0.8215, 0.2624], ["O", 0.9044, 0.5924, 0.1618], ["O", 0.5792, 0.8896, 0.8991], ["O", 0.4763, 0.3505, 0.7804], ["O", 0.9241, 0.4929, 0.6786], ["O", 0.1718, 0.6582, 0.3117]]}, "structure_after_r2scan": {"lattice_angstrom": [[11.54, -0.258, 0.016], [-0.258, 11.26, 0.13], [0.016, 0.13, 11.62]], "sites_fractional": [["O", 0.8656, 0.8283, 0.1633], ["Tb", 0.6, 0.0859, 0.3997], ["Tb", 0.4574, 0.9709, 0.0019], ["O", 0.78, 0.3562, 0.013], ["Tb", 0.5398, 0.0159, 0.7457], ["O", 0.9631, 0.9293, 0.3986], ["Tb", 0.5024, 0.2906, 0.5937], ["Tb", 0.2889, 0.3019, 0.393], ["O", 0.8027, 0.4064, 0.4856], ["Tb", 0.5393, 0.7656, 0.5461], ["Tb", 0.8204, 0.6871, 0.2839], ["O", 0.3712, 0.6744, 0.5918], ["O", 0.7424, 0.0754, 0.7617], ["O", 0.3367, 0.4102, 0.5577], ["O", 0.661, 0.8983, 0.4084], ["Tb", 0.932, 0.7244, 0.0069], ["O", 0.1504, 0.431, 0.3834], ["O", 0.1282, 0.6287, 0.5633], ["Tb", 0.7061, 0.5197, 0.0892], ["O", 0.6984, 0.6668, 0.4639], ["O", 0.7141, 0.1635, 0.2603], ["Tb", 0.3729, 0.4129, 0.1261], ["O", 0.8629, 0.0191, 0.6062], ["O", 0.7296, 0.3635, 0.7582], ["O", 0.116, 0.8122, 0.792], ["O", 0.9912, 0.248, 0.5541], ["O", 0.013, 0.1537, 0.2213], ["O", 0.6479, 0.1643, 0.5681], ["O", 0.5908, 0.6508, 0.7061], ["Tb", 0.0103, 0.6685, 0.711], ["Tb", 0.1833, 0.5001, 0.9217], ["Tb", 0.237, 0.7503, 0.1572], ["O", 0.7671, 0.6171, 0.9368], ["O", 0.2781, 0.0619, 0.0447], ["O", 0.0885, 0.3556, 0.8205], ["O", 0.0179, 0.0543, 0.0151], ["Tb", 0.8731, 0.2667, 0.169], ["O", 0.567, 0.4728, 0.5503], ["Tb", 0.6108, 0.3125, 0.9056], ["Tb", 0.2909, 0.5754, 0.448], ["O", 0.9221, 0.391, 0.3241], ["O", 0.0309, 0.367, 0.0784], ["O", 0.2326, 0.5517, 0.1015], ["Tb", 0.57, 0.5347, 0.3679], ["B", 0.6844, 0.0942, 0.1659], ["O", 0.7286, 0.4427, 0.2907], ["Tb", 0.853, 0.047, 0.924], ["Tb", 0.2885, 0.7918, 0.7219], ["Tb", 0.0463, 0.0714, 0.4978], ["O", 0.8346, 0.7214, 0.672], ["Tb", 0.1431, 0.2102, 0.0747], ["Tb", 0.0092, 0.4388, 0.5121], ["O", 0.3962, 0.8583, 0.1498], ["Tb", 0.3094, 0.0413, 0.2461], ["O", 0.3379, 0.94, 0.8496], ["O", 0.3017, 0.6128, 0.8182], ["Tb", 0.9011, 0.4194, 0.8668], ["Tb", 0.0039, 0.959, 0.196], ["O", 0.1392, 0.1509, 0.8269], ["O", 0.0995, 0.8205, 0.0545], ["O", 0.2775, 0.3355, 0.9749], ["O", 0.4411, 0.902, 0.6289], ["Tb", 0.8173, 0.8355, 0.5095], ["Tb", 0.4282, 0.5298, 0.704], ["O", 0.1736, 0.9025, 0.2687], ["O", 0.3954, 0.1378, 0.6761], ["B", 0.0581, 0.237, 0.8167], ["O", 0.0139, 0.5846, 0.8914], ["Tb", 0.7055, 0.7636, 0.822], ["Tb", 0.1011, 0.787, 0.431], ["Tb", 0.3374, 0.2046, 0.8446], ["B", 0.813, 0.4119, 0.3673], ["Tb", 0.0712, 0.4984, 0.2195], ["Tb", 0.7371, 0.5448, 0.6207], ["O", 0.4347, 0.9671, 0.3716], ["O", 0.5429, 0.4258, 0.0419], ["O", 0.5101, 0.1409, 0.905], ["O", 0.2115, 0.1176, 0.4104], ["Tb", 0.3376, 0.0283, 0.5282], ["O", 0.7607, 0.1057, 0.0751], ["O", 0.8624, 0.8633, 0.8913], ["Tb", 0.8188, 0.2369, 0.6421], ["O", 0.4591, 0.6933, 0.3808], ["O", 0.9328, 0.6892, 0.4355], ["O", 0.287, 0.2476, 0.2062], ["O", 0.5846, 0.0228, 0.1686], ["B", 0.767, 0.9984, 0.6743], ["O", 0.6881, 0.9045, 0.6565], ["O", 0.6389, 0.6589, 0.2131], ["O", 0.9378, 0.2108, 0.816], ["O", 0.1713, 0.9223, 0.5614], ["Tb", 0.1519, 0.9549, 0.9142], ["O", 0.3995, 0.4574, 0.3104], ["O", 0.4466, 0.1974, 0.4364], ["Tb", 0.5442, 0.8273, 0.2649], ["O", 0.9069, 0.5846, 0.1559], ["O", 0.5815, 0.8902, 0.888], ["O", 0.465, 0.3514, 0.7837], ["O", 0.9218, 0.4861, 0.6785], ["O", 0.171, 0.6588, 0.3096]]}, "run_times": ["r²SCAN and HSE06 on the channel's crystal in our DFT code (8 atoms): 8 s on 16 vCPUs (Intel Xeon).", "melt, quench and vibrations of the glass with PET-MAD, 6 runs (100 atoms): 2,449 to 4,213 s each on 4 vCPUs (AMD EPYC).", "r²SCAN relaxation of the glass in our DFT code, 6 runs (100 atoms): 281 to 670 s each on 16 vCPUs (Intel Xeon).", "levels of the glass in our DFT code, once with HSE06 and twice with dielectric-dependent PBE0, 6 runs (100 atoms): 306 to 444 s each on 16 vCPUs (Intel Xeon).", "melt and quench of the insulator on the channel with PET-MAD, 10 runs (275 atoms): 1,214 to 2,626 s each on 16 vCPUs (AMD EPYC).", "r²SCAN relaxation of the stack in our DFT code, 10 runs (371 atoms): 246 to 550 s each on 16 vCPUs (Intel Xeon)."]}